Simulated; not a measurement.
{"formula": "HoCo6Ge6", "space_group": "P6/mmm", "property": "magnetic ground state among collinear orders", "method": {"name": "r²SCAN", "program": "our DFT code", "known_error": "On metals of V to Ni other than oxides and halides in our tests, it told rightly whether a magnet has a net moment or is an antiferromagnet in 82 of 96, made strong magnets' net moments 14% too large on average, and gave moments to 13 of 22 that have no magnetic order. Its competing phases and elements may have used one too. Put on one zero, their energies agreed within 0.13 meV per atom in nine of ten, but about one magnetic run in fifty ended in another state."}, "notes": ["The moments are spins alone, and a site's is that within a sphere whose radius is about 0.4 of its atom's shortest bond.", "Ho is calculated as trivalent, with its 4f electrons held in the core, so their moment and levels are left out. Its PAW file is pslibrary's, regenerated with an added f projector that was set by agreement with VASP.", "r²SCAN puts the magnetic metals Cr, Fe and Co too low in energy beside many of their compounds, so one that has been made can seem unstable, most of all where that element is among its competing phases.", "r²SCAN can give a metal moments that are too large, or that the real one lacks, and can choose the wrong order."], "caution": "Some of these results are doubtful; see the notes after them.", "structure": {"cell": {"a": 5.061, "c": 7.773}, "sites": [["Ho", "1a", 0, 0, 0], ["Co", "6i", 0.5, 0, 0.2509], ["Ge", "2c", "1/3", "2/3", 0], ["Ge", "2d", "1/3", "2/3", 0.5], ["Ge", "2e", 0, 0, 0.3451]], "relaxed_in": "r²SCAN", "starting_structure": "a calculated one from the Materials Project"}, "values": {"magnetic_order_without_4f_moments": "antiferromagnetic", "kind_of_order_is_decided_in_this_method": true, "net_moment_without_4f_moments_μB_per_formula_unit": 0.0, "site_moments_without_4f_moments_μB": {"Co": [0.82, -0.82, 0.55, -0.55]}, "list_of_orders": [{"order": "the ground state's order (spins opposed in 2/3 of the Co–Co pairs at 2.54 Å, all at 3.91 Å, all at 3.93 Å and 2/3 at 4.40 Å)", "energy_meV_per_magnetic_atom": -45}, {"order": "spins opposed in 2/3 of the Co–Co pairs at 2.54 Å, all at 3.91 Å, all at 3.93 Å and 1/3 at 4.40 Å", "energy_meV_per_magnetic_atom": -45}, {"order": "spins opposed in all of the Co–Co pairs at 2.54 Å, all at 3.91 Å, all at 3.93 Å and all at 4.40 Å (0.9 μB on only 2/3 of the Co)", "energy_meV_per_magnetic_atom": -43}, {"order": "spins opposed in 2/3 of the Co–Co pairs at 2.54 Å, all at 3.91 Å, none at 3.93 Å and 1/3 at 4.40 Å (0.3 μB on Co)", "energy_meV_per_magnetic_atom": -33}, {"order": "parallel spins (1.1 μB on Co)", "energy_meV_per_magnetic_atom": 0}]}, "ground_state": {"method": "r²SCAN", "program": "our DFT code", "energy_above_hull_meV_per_atom": 73}, "notes_on_the_results": {"notes": ["By their coarse meshes of k-points, the list's energies can be several meV off.", "Spins are opposed in 2/3 of the Co–Co pairs at 2.53 Å. The spins form alternating (101) layers, 1.9 Å apart.", "This is the lowest state found from 15 collinear starts. The list's distances and energies, per Co, are from rougher runs with fewer k-points, on the structure relaxed from parallel spins. With the two compared states relaxed and with the full k-points, this state lies 50 meV per Co below parallel spins. The list leaves out further states, from −32 up."]}}